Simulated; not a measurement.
{"formula": "Al2IrO6", "space_group": "P4_2/mnm", "property": "phonon spectrum", "method": {"name": "harmonic phonons by finite displacements in r²SCAN", "program": "The DFT code for the forces and phonopy 4.13 for the interpolation, with our own scripts for the force constants and sums", "known_error": "In our tests on crystals that r²SCAN makes magnetic metals, the highest optical frequency at Γ, without any longitudinal shift, was typically 4% from the measured one and at worst 19% (12 crystals), but it gave a stable ferromagnet (hcp Co) a large imaginary mode in two programs."}, "notes": ["The force constants are from frozen waves at 10 distinct wavevectors, on a superlattice that is at least 12 Å across.", "Its magnetic state has less symmetry than its space group, as has any distortion that comes with it, which can split modes, and where it makes two kinds of one named point, the softer is listed.", "The electrons are smeared by 0.15 eV, which weakens any anomaly that comes from the Fermi surface.", "The sums over the modes are given whether or not the crystal survives to each temperature, and leave out anharmonicity, thermal expansion, the electrons' part and the spins' part.", "The k-points can move a metal's low modes far: in our tests a denser mesh raised one by half in one metal, and made a large imaginary one real in another.", "The spectrum is that of this magnetic state, and weak moments that the real metal lacks could hide an instability.", "An instability that the Fermi surface causes between the calculated wavevectors could be missed, as could a weak one to a uniform strain.", "The Debye temperature is that of a Debye spectrum with the same mean frequency, and can lie far from the usual one, which rests on the sound waves.", "The dispersion's lines are in the reciprocal axes of the conventional cell, and run from Γ up to the wave that doubles the primitive cell. A point with * is interpolated, which is least sure for the lowest branches, and can make a real mode imaginary. The moments make some equivalent directions unlike. Each line is only one of those, and its indices don't say which.", "The values leave out spin–orbit coupling.", "The remaining notes are on the crystal's structure and ground state.", "Without a U, r²SCAN can turn an insulating oxide or halide with moments into a metal.", "The magnetic orders were compared without spin–orbit coupling, which is strong on Ir, and can change which is lowest.", "r²SCAN can give a metal moments that are too large, or that the real one lacks, and can choose the wrong order."], "caution": "Some of these results are doubtful; see the notes after them.", "structure": {"cell": {"a": 4.398, "c": 8.813}, "sites": [["Al", "4e", 0, 0, 0.332], ["Ir", "2a", 0, 0, 0], ["O", "4f", 0.3031, 0.3031, 0], ["O", "8j", 0.301, 0.301, 0.3299]], "relaxed_in": "r²SCAN", "starting_structure": "a calculated one from the Alexandria database"}, "values": {"has_imaginary_modes": false, "highest_frequency_cm-1": 826, "optical_frequencies_at_gamma_cm-1": [138, 138, 164, 191, 227, 227, 284, 309, 312, 312, 354, 360, 361, 363, 364, 393, 398, 399, 404, 404, 404, 426, 432, 434, 436, 454, 483, 491, 491, 520, 553, 555, 558, 567, 568, 568, 593, 596, 615, 615, 635, 638, 655, 693, 698, 701, 701, 734, 746, 811, 821], "frequencies_at_zone_boundary_cm-1": {"Z": [79, 80, 86, 87, 144, 144, 206, 207, 274, 274, 280, 280, 339, 339, 354, 356, 368, 368, 379, 379, 388, 388, 423, 424, 426, 428, 450, 450, 474, 475, 497, 497, 537, 540, 548, 549, 568, 568, 577, 577, 614, 615, 631, 631, 640, 640, 698, 699, 704, 704, 731, 732, 817, 818], "M": [116, 116, 149, 150, 163, 164, 236, 238, 244, 245, 291, 291, 342, 343, 344, 344, 362, 363, 367, 368, 377, 377, 394, 394, 413, 413, 428, 430, 487, 488, 495, 496, 543, 543, 552, 553, 582, 583, 588, 589, 604, 605, 610, 610, 673, 675, 711, 711, 715, 717, 742, 743, 803, 803], "A": [125, 125, 136, 136, 183, 184, 229, 229, 259, 263, 297, 297, 331, 332, 345, 345, 348, 348, 359, 360, 366, 367, 378, 378, 436, 440, 446, 446, 481, 482, 505, 505, 535, 535, 559, 559, 560, 561, 603, 604, 609, 609, 610, 610, 677, 678, 708, 708, 713, 718, 740, 741, 803, 804], "R": [143, 143, 165, 165, 188, 188, 229, 229, 276, 276, 288, 289, 321, 321, 339, 340, 354, 354, 366, 367, 383, 383, 393, 393, 432, 433, 448, 448, 476, 477, 505, 506, 522, 523, 550, 552, 567, 568, 572, 573, 608, 609, 631, 631, 687, 689, 693, 693, 732, 733, 740, 741, 825, 826], "X": [145, 145, 162, 162, 170, 170, 243, 243, 264, 264, 290, 290, 325, 325, 348, 349, 353, 354, 362, 362, 403, 404, 410, 410, 410, 411, 455, 455, 471, 472, 483, 483, 542, 543, 551, 552, 567, 567, 582, 582, 584, 586, 631, 631, 690, 691, 698, 698, 731, 732, 742, 743, 825, 825]}, "dispersion_cm-1": {"(ζ, 0, 0)": {"ζ = 0": [0, 0, 0, 138, 138, 164, 191, 227, 227, 284, 309, 312, 312, 354, 360, 361, 363, 364, 393, 398, 399, 404, 404, 405, 426, 432, 434, 436, 454, 483, 491, 491, 520, 553, 555, 558, 567, 568, 569, 593, 596, 615, 615, 635, 638, 655, 693, 698, 701, 701, 734, 746, 811, 821], "ζ = 1/4*": [82, 102, 125, 149, 154, 172, 205, 241, 255, 263, 296, 301, 325, 329, 357, 359, 367, 370, 382, 386, 388, 392, 414, 419, 420, 431, 436, 439, 454, 479, 484, 486, 535, 549, 555, 556, 562, 567, 573, 581, 594, 609, 619, 626, 662, 686, 693, 694, 725, 725, 727, 744, 817, 824], "ζ = 1/2": [145, 145, 162, 162, 170, 170, 243, 243, 264, 264, 290, 290, 325, 325, 348, 349, 353, 354, 362, 362, 403, 404, 410, 410, 410, 411, 455, 455, 471, 472, 483, 483, 542, 543, 551, 552, 567, 567, 582, 582, 584, 586, 631, 631, 690, 691, 698, 698, 731, 732, 742, 743, 825, 825]}, "(ζ, ζ, 0)": {"ζ = 0": [0, 0, 0, 138, 138, 164, 191, 227, 227, 284, 309, 312, 312, 354, 360, 361, 363, 364, 393, 398, 399, 404, 404, 405, 426, 432, 434, 436, 454, 483, 491, 491, 520, 553, 555, 558, 567, 568, 569, 593, 596, 615, 615, 635, 638, 655, 693, 698, 701, 701, 734, 746, 811, 821], "ζ = 1/4": [80, 111, 144, 166, 170, 171, 239, 242, 257, 257, 284, 295, 308, 325, 340, 367, 370, 370, 375, 379, 387, 389, 405, 411, 417, 422, 429, 447, 468, 481, 484, 493, 537, 540, 555, 559, 560, 574, 581, 581, 598, 611, 623, 628, 657, 687, 704, 706, 714, 719, 739, 747, 809, 825], "ζ = 1/2": [116, 116, 149, 150, 163, 164, 236, 238, 244, 245, 291, 291, 342, 343, 344, 344, 362, 363, 367, 368, 377, 377, 394, 394, 413, 413, 428, 430, 487, 488, 495, 496, 543, 543, 552, 553, 582, 583, 588, 589, 604, 605, 610, 610, 673, 675, 711, 711, 715, 717, 742, 743, 803, 803]}, "(0, 0, ζ)": {"ζ = 0": [0, 0, 0, 138, 138, 164, 191, 227, 227, 284, 309, 312, 312, 354, 360, 361, 363, 364, 393, 398, 399, 404, 404, 405, 426, 432, 434, 436, 454, 483, 491, 491, 520, 553, 555, 558, 567, 568, 569, 593, 596, 615, 615, 635, 638, 655, 693, 698, 701, 701, 734, 746, 811, 821], "ζ = 1/4*": [42, 42, 78, 119, 120, 176, 183, 245, 245, 249, 303, 303, 337, 342, 355, 357, 367, 368, 369, 391, 391, 410, 414, 415, 428, 432, 433, 447, 464, 481, 494, 494, 532, 544, 546, 555, 569, 573, 574, 576, 613, 614, 615, 638, 639, 647, 699, 700, 700, 700, 731, 741, 813, 820], "ζ = 1/2": [79, 80, 86, 87, 144, 144, 206, 207, 274, 274, 280, 280, 339, 339, 354, 356, 368, 368, 379, 379, 388, 388, 423, 424, 426, 428, 450, 450, 474, 475, 497, 497, 537, 540, 548, 549, 568, 568, 577, 577, 614, 615, 631, 631, 640, 640, 698, 699, 704, 704, 731, 732, 817, 818]}}, "density_of_states": {"bin_width_cm-1": 50, "percent_of_modes": [0, 1, 5, 5, 3, 7, 6, 14, 8, 8, 6, 11, 7, 6, 9, 0, 4]}, "mean_frequency_cm-1": 458, "mean_frequency_by_element_cm-1": {"Al": 393, "Ir": 222, "O": 519}, "debye_temperature_of_the_mean_frequency_K": 879, "widest_gap_cm-1": 55, "branch_groups": [{"branches": 32, "range_cm-1": [0, 506], "kinetic_energy_percent": {"O": 51, "Al": 32, "Ir": 17}}, {"branches": 20, "range_cm-1": [519, 748], "kinetic_energy_percent": {"O": 89}}, {"branches": 2, "range_cm-1": [803, 826], "kinetic_energy_percent": {"O": 96}}], "zero_point_energy_meV_per_atom": 85.2, "vibrational_free_energy_meV_per_atom": {"50 K": 85, "100 K": 85, "200 K": 80, "298 K": 70, "600 K": 7, "1000 K": -130}, "vibrational_entropy_J_per_K_mol_atoms": {"50 K": 0.3, "100 K": 1.9, "200 K": 7.1, "298 K": 12.8, "600 K": 26.7, "1000 K": 38.6}, "isochoric_heat_capacity_J_per_K_mol_atoms": {"50 K": 1.0, "100 K": 4.1, "200 K": 11.7, "298 K": 16.7, "600 K": 22.3, "1000 K": 23.9}, "isochoric_specific_heat_at_298_K_J_per_g_K": 0.439, "mean_on_site_force_constant_N_per_m": {"Al": 270, "Ir": 838, "O": 282}, "rms_displacement_along_one_axis_at_298_K_Å": {"Al": 0.058, "Ir": 0.043, "O": 0.063}, "rms_displacement_along_one_axis_at_0_K_Å": {"Al": 0.043, "Ir": 0.023, "O": 0.049}, "rms_displacement_by_axis_at_298_K_Å": {"Al": {"c": 0.054, "perpendicular to c": 0.06}, "Ir": {"c": 0.041, "perpendicular to c": 0.044}, "O": {"c": 0.059, "perpendicular to c": 0.065}}}, "ground_state": {"method": "r²SCAN", "program": "dft", "energy_above_hull_meV_per_atom": 42, "magnetic_order": "antiferromagnetic"}, "notes_on_the_results": {"notes": ["The zone's boundary is listed only where a wave doubles the cell. The softest mode there has 62% of its kinetic energy on Ir, 23% on O and 15% on Al, and moves the atoms mostly perpendicular to c. Ir moves furthest.", "It's calculated as a metal, without LO–TO splitting, so if the real crystal has a gap, the top of each band of modes may be too low.", "The forces are those of its calculated antiferromagnetic order at 0 K."]}, "run_times": {"this_property": ["r²SCAN single point, 115 runs (spin-polarised): from 39 s (36 atoms, 256 k-points) to 5.4 min (72 atoms, 128 k-points) on 16 vCPUs, summing to 5.3 h.", "phonopy, phonon spectrum and thermal properties from given force constants (18 atoms): 2 s on 4 vCPUs (AMD EPYC).", "phonopy, phonon density of states from given force constants (18 atoms): 2 s on 4 vCPUs (AMD EPYC).", "phonopy, phonon dispersion from given force constants (18 atoms): 1 s on 4 vCPUs (AMD EPYC).", "Together these used 85 vCPU-hours."]}}